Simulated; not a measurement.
{"material": "amorphous Nb₂O₅ on Ga₂AsP", "family": "amorphous insulators on silicon, germanium and other cubic channels", "design": {"channel": "Ga2AsP", "host": "Nb", "guest": null, "share": 0.5, "nitrogen": 0}, "what": "one periodic stack of amorphous Nb₂O₅ and Ga₂AsP(001), with two interfaces", "formula": "Ga48Nb34As20O97P20", "method": "A stack is periodic, with two abrupt interfaces on Ga₂AsP(001), and has no native oxide, interlayer, hydrogen or fixed charge. Both of the channel's faces end in Ga. The insulator has just enough extra anions to take the electrons of the faces' cut bonds. The channel is an unstrained, ordered cell of eight atoms, and not a random alloy. The insulator was melted and quenched between the faces by the learned potential PET-MAD, with every mass set to 25 u, under restraints that keep the channel whole, its back bonds free of anions, the anions apart and the film unpolarised. Then r²SCAN relaxed it for up to about eight steps at one k-point, with the channel's inner planes held, and lined up the two sides by the potentials at their atoms. The insulator's edges are medians over 6 cells of the glass alone, which PET-MAD quenched and r²SCAN relaxed. They are from PBE0 with 1/ε∞ of exact exchange, in one snapshot of PET-MAD's zero-point and 300 K vibrations. The channel's edges are HSE06's at r²SCAN's lattice, with the valence edge raised as spin–orbit coupling raises r²SCAN's. The code is our DFT code, but for the channel's lattice and spin–orbit shift and the glass's ε∞, which are VASP's.", "check_against_measurements": {"summary": "This method failed its check, against internal photoemission from one group on 12 channels and photoemission from seven groups on silicon. Between channels, a change in the insulator's conduction edge over the channel's valence edge was 0.68 eV off (root mean square), where 0.5 was allowed and predicting no change gives 0.70. A change of insulator was 0.69 eV off for electrons, against 0.64, and 0.87 for holes, against 0.92. Without silica, both were about twice as far off as predicting no change. Against internal photoemission, the conduction edges of insulators other than silica lay 0.5 eV too low on silicon, on average, and 0.5 eV too high on germanium. Barriers for holes were 0.7 eV too high on average, and Al₂O₃'s and HfO₂'s on silicon 0.9 to 2.3 eV too high. Nine of the alloy channels weren't compared, SiGe among them. The channel's gap, which the barrier for electrons subtracts, is unchecked, as are the density, the permittivity and the bonds.", "properties": {}}, "caveats": ["The potential feels no long-range field, and it sets where the ions near the interface end up, and so the interface's dipole. Melting eight pairs again in r²SCAN moved their mean barriers by up to 0.7 eV, and the standard errors leave that out.", "A stack has a gap if r²SCAN gives it over 0.3 eV at its one k-point. The others are averaged in, and the mean is unsound if they are the majority.", "By our own rule, a cell is partly crystallised if its cations' strongest Bragg peak is over half a perfect crystal's. Glassy ones have 0.15 to 0.4 of it, and some lie between.", "The hybrid's gaps of these glasses can miss those of real films by about 2 eV either way. Silica's is 9.9 eV against a measured 8.9 (Afanas'ev and Stesmans, 2000)."], "this_stack": {"electron_barrier_ev": 0.384, "hole_barrier_ev": 3.07, "r2scan_gap_at_one_k_point_ev": 1.366}, "mean_of_all_stacks": {"electron_barrier_ev": 0.111, "hole_barrier_ev": 3.342, "percent_with_a_gap": 90.0}, "partly_crystallised": false, "strongest_bragg_peak_of_the_cations": 0.24, "mean_atom_of_the_channel_faces": {"bonds_to_insulator_anions": 1.938, "bonds_to_insulator_cations": 0.062, "bonds_along_the_face": 0.0, "share_with_under_four_bonds": 0.062}, "largest_force_left_ev_angstrom": 0.092, "quench_ps": 13.8, "structure_from_learned_potential": {"lattice_angstrom": [[11.115, 0.0, 0.0], [0.0, 11.115, 0.0], [0.0, 0.0, 37.417]], "sites_fractional": [["Ga", 0.0314, 0.0229, 0.3737], ["Ga", 0.2201, 0.2291, 0.3605], ["Ga", 0.0461, 0.5587, 0.3772], ["Ga", 0.2599, 0.7576, 0.367], ["Ga", 0.4722, 0.9578, 0.3817], ["Ga", 0.7441, 0.2695, 0.3673], ["Ga", 0.507, 0.5267, 0.3638], ["Ga", 0.7244, 0.7352, 0.369], ["P", 0.1215, 0.3921, 0.3362], ["As", 0.3839, 0.1148, 0.3377], ["P", 0.1297, 0.886, 0.3343], ["As", 0.3724, 0.6331, 0.3263], ["P", 0.6151, 0.38, 0.3318], ["As", 0.8766, 0.1291, 0.3369], ["P", 0.6194, 0.8835, 0.3367], ["As", 0.8807, 0.6271, 0.3367], ["Ga", 0.0025, 0.2545, 0.2984], ["Ga", 0.2494, 0.0036, 0.2969], ["Ga", 0.0057, 0.7548, 0.2985], ["Ga", 0.2433, 0.4986, 0.2955], ["Ga", 0.5009, 0.2455, 0.297], ["Ga", 0.7467, 0.0046, 0.2988], ["Ga", 0.5108, 0.7585, 0.2958], ["Ga", 0.7505, 0.5027, 0.2976], ["P", 0.125, 0.125, 0.2599], ["As", 0.375, 0.375, 0.2599], ["P", 0.125, 0.625, 0.2599], ["As", 0.375, 0.875, 0.2599], ["P", 0.625, 0.125, 0.2599], ["As", 0.875, 0.375, 0.2599], ["P", 0.625, 0.625, 0.2599], ["As", 0.875, 0.875, 0.2599], ["Ga", 0.0044, 0.0, 0.2228], ["Ga", 0.2456, 0.25, 0.2228], ["Ga", 0.0044, 0.5, 0.2228], ["Ga", 0.2456, 0.75, 0.2228], ["Ga", 0.5044, 0.0, 0.2228], ["Ga", 0.7456, 0.25, 0.2228], ["Ga", 0.5044, 0.5, 0.2228], ["Ga", 0.7456, 0.75, 0.2228], ["P", 0.125, 0.375, 0.1857], ["As", 0.375, 0.125, 0.1857], ["P", 0.125, 0.875, 0.1857], ["As", 0.375, 0.625, 0.1857], ["P", 0.625, 0.375, 0.1857], ["As", 0.875, 0.125, 0.1857], ["P", 0.625, 0.875, 0.1857], ["As", 0.875, 0.625, 0.1857], ["Ga", 0.0044, 0.25, 0.1485], ["Ga", 0.2456, 0.0, 0.1485], ["Ga", 0.0044, 0.75, 0.1485], ["Ga", 0.2456, 0.5, 0.1485], ["Ga", 0.5044, 0.25, 0.1485], ["Ga", 0.7456, 0.0, 0.1485], ["Ga", 0.5044, 0.75, 0.1485], ["Ga", 0.7456, 0.5, 0.1485], ["P", 0.125, 0.125, 0.1114], ["As", 0.375, 0.375, 0.1114], ["P", 0.125, 0.625, 0.1114], ["As", 0.375, 0.875, 0.1114], ["P", 0.625, 0.125, 0.1114], ["As", 0.875, 0.375, 0.1114], ["P", 0.625, 0.625, 0.1114], ["As", 0.875, 0.875, 0.1114], ["Ga", 0.998, 0.0073, 0.0741], ["Ga", 0.25, 0.2411, 0.0745], ["Ga", 0.0039, 0.5013, 0.073], ["Ga", 0.2453, 0.7502, 0.0742], ["Ga", 0.5054, 0.9943, 0.073], ["Ga", 0.7533, 0.2461, 0.0754], ["Ga", 0.5028, 0.5044, 0.0756], ["Ga", 0.7468, 0.7503, 0.0735], ["P", 0.1336, 0.3713, 0.0381], ["As", 0.3665, 0.1073, 0.0358], ["P", 0.12, 0.8781, 0.0401], ["As", 0.3812, 0.6322, 0.0365], ["P", 0.6318, 0.3785, 0.0433], ["As", 0.8916, 0.1483, 0.0348], ["P", 0.6327, 0.8779, 0.0337], ["As", 0.8702, 0.6239, 0.0359], ["Ga", 0.0477, 0.2672, 0.989], ["Ga", 0.2023, 0.0118, 0.9973], ["Ga", 0.0021, 0.7579, 0.0029], ["Ga", 0.2914, 0.4614, 0.0075], ["Ga", 0.5121, 0.2454, 0.0131], ["Ga", 0.7452, 0.033, 0.0033], ["Ga", 0.5305, 0.7312, 0.9974], ["Ga", 0.7229, 0.5078, 0.001], ["O", 0.8266, 0.2496, 0.8254], ["O", 0.3076, 0.1022, 0.855], ["Nb", 0.925, 0.9515, 0.9268], ["O", 0.0231, 0.0188, 0.8372], ["Nb", 0.8449, 0.8987, 0.4434], ["Nb", 0.1097, 0.5393, 0.94], ["O", 0.451, 0.783, 0.9568], ["O", 0.2275, 0.9012, 0.9616], ["O", 0.4799, 0.0125, 0.7456], ["O", 0.5094, 0.0956, 0.656], ["Nb", 0.4861, 0.2042, 0.625], ["Nb", 0.1922, 0.0766, 0.8219], ["O", 0.3351, 0.676, 0.4615], ["Nb", 0.9468, 0.1658, 0.8566], ["O", 0.6576, 0.5852, 0.7892], ["O", 0.311, 0.2446, 0.6192], ["Nb", 0.5244, 0.6381, 0.7627], ["O", 0.7962, 0.0495, 0.9545], ["O", 0.4234, 0.5117, 0.9046], ["Nb", 0.4303, 0.1574, 0.7657], ["O", 0.2542, 0.4588, 0.9584], ["O", 0.997, 0.5193, 0.4236], ["Nb", 0.6072, 0.1419, 0.4481], ["O", 0.951, 0.8615, 0.9678], ["O", 0.0737, 0.6286, 0.9794], ["O", 0.7127, 0.1202, 0.5538], ["O", 0.2411, 0.901, 0.4829], ["O", 0.4237, 0.9116, 0.5358], ["O", 0.3585, 0.4956, 0.589], ["Nb", 0.6093, 0.4481, 0.4904], ["Nb", 0.3983, 0.4066, 0.7025], ["O", 0.8006, 0.0474, 0.8527], ["O", 0.3931, 0.814, 0.3967], ["O", 0.4863, 0.1169, 0.5785], ["O", 0.5065, 0.5164, 0.7212], ["O", 0.1067, 0.1231, 0.9767], ["O", 0.7123, 0.9965, 0.4465], ["O", 0.6999, 0.9085, 0.7982], ["Nb", 0.0659, 0.83, 0.8495], ["O", 0.9865, 0.2634, 0.5166], ["O", 0.5636, 0.7796, 0.7401], ["O", 0.7895, 0.2505, 0.9072], ["Nb", 0.3488, 0.8088, 0.4997], ["O", 0.3609, 0.7534, 0.8787], ["Nb", 0.4068, 0.3732, 0.9356], ["O", 0.6444, 0.6178, 0.523], ["O", 0.6641, 0.3755, 0.5352], ["O", 0.2643, 0.1117, 0.777], ["O", 0.5742, 0.0674, 0.9149], ["O", 0.5358, 0.0986, 0.4975], ["O", 0.5192, 0.8063, 0.4749], ["O", 0.6197, 0.6104, 0.981], ["O", 0.4946, 0.0542, 0.4215], ["O", 0.4292, 0.2503, 0.7245], ["O", 0.1951, 0.8978, 0.8228], ["O", 0.7873, 0.4275, 0.9621], ["Nb", 0.5421, 0.8989, 0.7821], ["Nb", 0.7305, 0.5598, 0.8381], ["O", 0.8962, 0.5459, 0.8313], ["O", 0.4109, 0.3528, 0.9899], ["O", 0.9695, 0.3497, 0.8739], ["Nb", 0.2877, 0.4475, 0.7877], ["O", 0.9352, 0.0041, 0.482], ["Nb", 0.5508, 0.0258, 0.5406], ["O", 0.3375, 0.2551, 0.915], ["O", 0.6603, 0.8863, 0.5369], ["O", 0.6414, 0.281, 0.6108], ["O", 0.2869, 0.681, 0.5325], ["O", 0.7767, 0.4552, 0.4707], ["O", 0.4814, 0.7609, 0.8015], ["Nb", 0.8804, 0.4104, 0.4336], ["O", 0.6977, 0.7089, 0.853], ["O", 0.6259, 0.4134, 0.8326], ["Nb", 0.4584, 0.6616, 0.4297], ["O", 0.0615, 0.8742, 0.8972], ["O", 0.5626, 0.3165, 0.4644], ["O", 0.0937, 0.2158, 0.8321], ["O", 0.4612, 0.356, 0.6572], ["Nb", 0.3151, 0.5175, 0.5402], ["O", 0.0198, 0.3778, 0.9521], ["Nb", 0.7516, 0.8895, 0.8485], ["O", 0.3739, 0.9654, 0.9052], ["O", 0.6795, 0.2092, 0.4085], ["O", 0.5582, 0.1863, 0.8598], ["O", 0.958, 0.26, 0.4403], ["O", 0.1578, 0.663, 0.3906], ["O", 0.3439, 0.5287, 0.8335], ["O", 0.9734, 0.102, 0.903], ["O", 0.7498, 0.4913, 0.8873], ["Nb", 0.3242, 0.8234, 0.9288], ["O", 0.5698, 0.3123, 0.938], ["O", 0.1806, 0.4214, 0.5352], ["O", 0.2684, 0.4695, 0.6709], ["O", 0.8131, 0.8735, 0.9008], ["O", 0.4393, 0.4665, 0.5125], ["O", 0.9622, 0.9587, 0.4129], ["Nb", 0.6687, 0.1734, 0.9363], ["O", 0.9707, 0.5507, 0.9084], ["Nb", 0.8554, 0.4126, 0.9177], ["Nb", 0.2742, 0.4046, 0.6249], ["O", 0.891, 0.3173, 0.5804], ["O", 0.3626, 0.5921, 0.7703], ["O", 0.9077, 0.8141, 0.834], ["O", 0.4073, 0.5284, 0.4051], ["O", 0.7883, 0.7883, 0.4105], ["O", 0.3782, 0.314, 0.796], ["O", 0.1275, 0.4497, 0.8101], ["O", 0.2677, 0.412, 0.7384], ["O", 0.1327, 0.1392, 0.3893], ["Nb", 0.9169, 0.1669, 0.4817], ["O", 0.8131, 0.4034, 0.3894], ["O", 0.22, 0.6702, 0.924], ["O", 0.6266, 0.1513, 0.988], ["O", 0.597, 0.6462, 0.3863], ["O", 0.5747, 0.5811, 0.4579], ["O", 0.8114, 0.7786, 0.4813], ["Nb", 0.3109, 0.5961, 0.8766], ["O", 0.1199, 0.18, 0.5736], ["O", 0.4675, 0.0204, 0.8131], ["O", 0.5939, 0.2065, 0.7824], ["O", 0.1217, 0.4098, 0.606], ["O", 0.5848, 0.9138, 0.8628], ["O", 0.1168, 0.6628, 0.8519], ["Nb", 0.4713, 0.036, 0.869], ["Nb", 0.7317, 0.2739, 0.5695], ["Nb", 0.0586, 0.314, 0.5628], ["O", 0.1765, 0.4748, 0.8881], ["Nb", 0.0481, 0.4874, 0.8523], ["O", 0.7581, 0.1937, 0.4811], ["Nb", 0.6599, 0.763, 0.5026], ["Nb", 0.6582, 0.2549, 0.8256]]}, "structure_after_r2scan": {"lattice_angstrom": [[11.115, 0.0, 0.0], [0.0, 11.115, 0.0], [0.0, 0.0, 37.417]], "sites_fractional": [["Ga", 0.0303, 0.016, 0.3723], ["Ga", 0.2217, 0.2226, 0.361], ["Ga", 0.0474, 0.5471, 0.3765], ["Ga", 0.2604, 0.75, 0.3677], ["Ga", 0.473, 0.9447, 0.3814], ["Ga", 0.7432, 0.2563, 0.3677], ["Ga", 0.5078, 0.5171, 0.3623], ["Ga", 0.7246, 0.7245, 0.3683], ["P", 0.1237, 0.3855, 0.336], ["As", 0.3855, 0.1091, 0.3382], ["P", 0.1314, 0.8796, 0.3342], ["As", 0.3732, 0.6287, 0.3263], ["P", 0.6175, 0.3714, 0.3319], ["As", 0.8771, 0.1234, 0.3361], ["P", 0.6211, 0.8767, 0.337], ["As", 0.8816, 0.6197, 0.3365], ["Ga", 0.0019, 0.2522, 0.2982], ["Ga", 0.2479, 0.0018, 0.297], ["Ga", 0.0047, 0.7513, 0.2985], ["Ga", 0.2422, 0.4968, 0.2953], ["Ga", 0.4989, 0.2423, 0.2969], ["Ga", 0.745, 0.0013, 0.2985], ["Ga", 0.5098, 0.7563, 0.2958], ["Ga", 0.7493, 0.4998, 0.2975], ["P", 0.125, 0.125, 0.2599], ["As", 0.375, 0.375, 0.2599], ["P", 0.125, 0.625, 0.2599], ["As", 0.375, 0.875, 0.2599], ["P", 0.625, 0.125, 0.2599], ["As", 0.875, 0.375, 0.2599], ["P", 0.625, 0.625, 0.2599], ["As", 0.875, 0.875, 0.2599], ["Ga", 0.0044, 0.0, 0.2228], ["Ga", 0.2456, 0.25, 0.2228], ["Ga", 0.0044, 0.5, 0.2228], ["Ga", 0.2456, 0.75, 0.2228], ["Ga", 0.5044, 0.0, 0.2228], ["Ga", 0.7456, 0.25, 0.2228], ["Ga", 0.5044, 0.5, 0.2228], ["Ga", 0.7456, 0.75, 0.2228], ["P", 0.125, 0.375, 0.1857], ["As", 0.375, 0.125, 0.1857], ["P", 0.125, 0.875, 0.1857], ["As", 0.375, 0.625, 0.1857], ["P", 0.625, 0.375, 0.1857], ["As", 0.875, 0.125, 0.1857], ["P", 0.625, 0.875, 0.1857], ["As", 0.875, 0.625, 0.1857], ["Ga", 0.0044, 0.25, 0.1485], ["Ga", 0.2456, 0.0, 0.1485], ["Ga", 0.0044, 0.75, 0.1485], ["Ga", 0.2456, 0.5, 0.1485], ["Ga", 0.5044, 0.25, 0.1485], ["Ga", 0.7456, 0.0, 0.1485], ["Ga", 0.5044, 0.75, 0.1485], ["Ga", 0.7456, 0.5, 0.1485], ["P", 0.125, 0.125, 0.1114], ["As", 0.375, 0.375, 0.1114], ["P", 0.125, 0.625, 0.1114], ["As", 0.375, 0.875, 0.1114], ["P", 0.625, 0.125, 0.1114], ["As", 0.875, 0.375, 0.1114], ["P", 0.625, 0.625, 0.1114], ["As", 0.875, 0.875, 0.1114], ["Ga", 0.9995, 0.006, 0.0739], ["Ga", 0.2488, 0.2413, 0.0745], ["Ga", 0.0037, 0.5017, 0.0736], ["Ga", 0.2461, 0.749, 0.0743], ["Ga", 0.5045, 0.9955, 0.0733], ["Ga", 0.7529, 0.2466, 0.075], ["Ga", 0.5028, 0.5043, 0.0755], ["Ga", 0.7456, 0.75, 0.0736], ["P", 0.1305, 0.3712, 0.0383], ["As", 0.3642, 0.1061, 0.0356], ["P", 0.1204, 0.8751, 0.0394], ["As", 0.3784, 0.6287, 0.0357], ["P", 0.6307, 0.3779, 0.0423], ["As", 0.8885, 0.1441, 0.0335], ["P", 0.6283, 0.8756, 0.0337], ["As", 0.8677, 0.6207, 0.036], ["Ga", 0.0399, 0.2619, 0.991], ["Ga", 0.2008, 0.0109, 0.9971], ["Ga", 0.0013, 0.7517, 0.0035], ["Ga", 0.2897, 0.4565, 0.0071], ["Ga", 0.5098, 0.2435, 0.0127], ["Ga", 0.7403, 0.0263, 0.0029], ["Ga", 0.5258, 0.7292, 0.9972], ["Ga", 0.7194, 0.5091, 0.0002], ["O", 0.8131, 0.2282, 0.8271], ["O", 0.3031, 0.0873, 0.8523], ["Nb", 0.9134, 0.9356, 0.9266], ["O", 0.019, 0.0001, 0.8379], ["Nb", 0.8515, 0.8774, 0.4425], ["Nb", 0.1033, 0.5283, 0.9397], ["O", 0.4416, 0.7772, 0.9564], ["O", 0.2218, 0.9002, 0.9605], ["O", 0.4789, 0.9909, 0.744], ["O", 0.5119, 0.0703, 0.6586], ["Nb", 0.4905, 0.1738, 0.6259], ["Nb", 0.1854, 0.0582, 0.8201], ["O", 0.3359, 0.6582, 0.4599], ["Nb", 0.9416, 0.1478, 0.8569], ["O", 0.6705, 0.5704, 0.7854], ["O", 0.3165, 0.2106, 0.6175], ["Nb", 0.5339, 0.6174, 0.7602], ["O", 0.7874, 0.0333, 0.9535], ["O", 0.414, 0.5104, 0.9054], ["Nb", 0.4263, 0.1315, 0.7646], ["O", 0.2471, 0.451, 0.9581], ["O", 0.0029, 0.5017, 0.4232], ["Nb", 0.6135, 0.1199, 0.4486], ["O", 0.949, 0.8539, 0.9677], ["O", 0.0662, 0.6222, 0.9779], ["O", 0.7187, 0.0913, 0.5549], ["O", 0.2457, 0.8765, 0.4855], ["O", 0.4321, 0.879, 0.5362], ["O", 0.3606, 0.4661, 0.5901], ["Nb", 0.617, 0.423, 0.4907], ["Nb", 0.3958, 0.3861, 0.7029], ["O", 0.8, 0.0247, 0.8548], ["O", 0.3948, 0.8024, 0.3969], ["O", 0.4951, 0.0797, 0.5808], ["O", 0.508, 0.4977, 0.7191], ["O", 0.113, 0.1272, 0.9765], ["O", 0.7171, 0.9722, 0.446], ["O", 0.7012, 0.8895, 0.7986], ["Nb", 0.0611, 0.8133, 0.8493], ["O", 0.9925, 0.2346, 0.517], ["O", 0.5664, 0.7633, 0.7387], ["O", 0.7893, 0.2372, 0.9095], ["Nb", 0.3523, 0.7796, 0.5003], ["O", 0.3488, 0.7498, 0.877], ["Nb", 0.4007, 0.3673, 0.9344], ["O", 0.6546, 0.5891, 0.5216], ["O", 0.6748, 0.3462, 0.5353], ["O", 0.2597, 0.0911, 0.7752], ["O", 0.5698, 0.0579, 0.9125], ["O", 0.5465, 0.0668, 0.4984], ["O", 0.5264, 0.7757, 0.4754], ["O", 0.6202, 0.6143, 0.9798], ["O", 0.4985, 0.038, 0.4217], ["O", 0.4214, 0.229, 0.7239], ["O", 0.189, 0.8815, 0.8212], ["O", 0.7791, 0.429, 0.9602], ["Nb", 0.5452, 0.8783, 0.7812], ["Nb", 0.7323, 0.5428, 0.8361], ["O", 0.8988, 0.5303, 0.8297], ["O", 0.4097, 0.3508, 0.9886], ["O", 0.9683, 0.3313, 0.8731], ["Nb", 0.2922, 0.4279, 0.7899], ["O", 0.9425, 0.9801, 0.4811], ["Nb", 0.5584, 0.9936, 0.5416], ["O", 0.3301, 0.2515, 0.913], ["O", 0.6695, 0.8565, 0.5383], ["O", 0.6435, 0.2521, 0.611], ["O", 0.292, 0.6486, 0.5322], ["O", 0.7804, 0.4316, 0.4702], ["O", 0.4894, 0.74, 0.8006], ["Nb", 0.8871, 0.3922, 0.4328], ["O", 0.6916, 0.6888, 0.8518], ["O", 0.6182, 0.4051, 0.8289], ["Nb", 0.4621, 0.6413, 0.4291], ["O", 0.0532, 0.8574, 0.8966], ["O", 0.5672, 0.2882, 0.4659], ["O", 0.0839, 0.1958, 0.8295], ["O", 0.4558, 0.3295, 0.6568], ["Nb", 0.3202, 0.4863, 0.541], ["O", 0.0113, 0.3707, 0.9521], ["Nb", 0.7464, 0.8694, 0.8498], ["O", 0.3696, 0.9577, 0.9043], ["O", 0.6857, 0.1895, 0.4091], ["O", 0.5499, 0.1739, 0.857], ["O", 0.9618, 0.241, 0.4395], ["O", 0.1539, 0.6566, 0.39], ["O", 0.341, 0.5142, 0.8344], ["O", 0.97, 0.0851, 0.9029], ["O", 0.7488, 0.4697, 0.884], ["Nb", 0.3145, 0.8161, 0.9288], ["O", 0.5629, 0.3018, 0.9357], ["O", 0.1879, 0.3871, 0.5365], ["O", 0.2647, 0.4396, 0.6716], ["O", 0.8046, 0.8468, 0.9019], ["O", 0.4476, 0.4378, 0.5144], ["O", 0.9581, 0.9483, 0.4108], ["Nb", 0.6611, 0.1636, 0.9358], ["O", 0.9665, 0.5377, 0.9062], ["Nb", 0.8525, 0.4007, 0.9177], ["Nb", 0.2807, 0.3709, 0.6258], ["O", 0.8982, 0.2816, 0.5816], ["O", 0.3782, 0.5671, 0.7721], ["O", 0.903, 0.7953, 0.8346], ["O", 0.4055, 0.5143, 0.4032], ["O", 0.7941, 0.7666, 0.4101], ["O", 0.3778, 0.2919, 0.7968], ["O", 0.1288, 0.4288, 0.811], ["O", 0.2724, 0.4013, 0.7399], ["O", 0.1323, 0.1305, 0.3884], ["Nb", 0.9253, 0.1431, 0.4807], ["O", 0.8172, 0.3883, 0.3891], ["O", 0.2141, 0.663, 0.9235], ["O", 0.6231, 0.1462, 0.9874], ["O", 0.597, 0.6355, 0.3862], ["O", 0.5702, 0.5469, 0.4571], ["O", 0.8161, 0.7546, 0.4807], ["Nb", 0.3022, 0.5918, 0.876], ["O", 0.1255, 0.1433, 0.5733], ["O", 0.4659, 0.0018, 0.811], ["O", 0.5897, 0.1883, 0.7798], ["O", 0.1281, 0.3713, 0.6072], ["O", 0.5789, 0.898, 0.8619], ["O", 0.118, 0.6472, 0.8513], ["Nb", 0.4654, 0.0215, 0.8678], ["Nb", 0.7381, 0.2445, 0.5702], ["Nb", 0.065, 0.2787, 0.5636], ["O", 0.173, 0.4634, 0.8886], ["Nb", 0.0465, 0.4702, 0.8524], ["O", 0.766, 0.1665, 0.4813], ["Nb", 0.6684, 0.7375, 0.5029], ["Nb", 0.6467, 0.2446, 0.8231]]}, "definitions": "The barrier for holes is the channel's valence edge less the insulator's, and that for electrons is the insulator's conduction edge less the channel's. By our own rule, the glass's valence edge passes over one filled level for every 20 anions, which in oxides usually puts it 0.2 to 0.7 eV under the highest, and with nitrogen can put it further. Its conduction edge passes over up to as many empty levels that are spread over fewer than ten atoms.", "run_times": ["r²SCAN and HSE06 on the channel's crystal in our DFT code (8 atoms): 49 s on 16 vCPUs (AMD EPYC).", "melt, quench and vibrations of the glass with PET-MAD, 6 runs (98 atoms): 1,696 to 1,790 s each on 4 vCPUs (Intel Xeon).", "r²SCAN relaxation of the glass in our DFT code, 6 runs (98 atoms): 217 to 749 s each on 16 vCPUs (AMD EPYC, Intel Xeon).", "levels of the glass in our DFT code, once with HSE06 and twice with dielectric-dependent PBE0, 6 runs (98 atoms): 242 to 459 s each on 16 vCPUs (AMD EPYC).", "melt and quench of the insulator on the channel with PET-MAD, 10 runs (219 atoms): 1,063 to 2,668 s each on 16 vCPUs (AMD EPYC).", "r²SCAN relaxation of the stack in our DFT code, 10 runs (219 atoms): 267 to 671 s each on 16 vCPUs (AMD EPYC, Intel Xeon)."]}